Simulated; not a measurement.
{"formula": "K2V3O8", "space_group": "P4bm", "property": "effective masses", "method": {"name": "r²SCAN+U without spin–orbit coupling or phonons, as the bare bands' conductivity masses, averaged over each edge's carriers at 300 K", "program": "The DFT code and BoltzTraP2 26.3.1"}, "notes": ["A carrier's mass is the harmonic mean over directions.", "The distance to the next band is the least at one k-point, among the states within 0.1 eV of the edge.", "A density-of-states mass is that of one band with both spins which would hold as many carriers.", "The moments are held in their order, which a real crystal may have lost at 300 K. Another order, even of nearly the same energy, can halve or double a heavy mass.", "Values are capped at 50 mₑ. A heavier mass is only rough, and the interpolation's noise can make it far too light.", "These masses can depend strongly on the U, and with the same U two codes differed by a quarter in one of our tests. Real carriers in such a crystal may hop as small polarons, which are left out.", "The remaining notes are on the crystal's structure and ground state.", "r²SCAN+U can choose the wrong magnetic order, or give one to a crystal that really has none.", "A U can give moments to a compound with one d electron that really has none, as it does the metal SrVO₃, and VO₂, whose ions really pair."], "caution": "Some of these results are doubtful; see the notes after them.", "values": {"electron_mass_mₑ": 11, "electron_masses_by_direction_mₑ": {"in the ab plane": 8.3, "along c": 25}, "electron_density_of_states_mass_mₑ": 8.7, "effective_density_of_conduction_states_at_300_K_per_cm3": 6.5e+20, "conduction_bottom_at": "Γ", "distance_to_the_next_conduction_band_of_its_spin_eV": 0.0, "distance_to_the_conduction_bottom_of_the_other_spin_eV": 0.06, "hole_mass_mₑ": 7.1, "hole_masses_by_direction_mₑ": {"in the ab plane": 4.8, "along c": "over 50"}, "hole_density_of_states_mass_mₑ": 6.3, "effective_density_of_valence_states_at_300_K_per_cm3": 3.9e+20, "valence_top_at": "Γ", "distance_to_the_next_valence_band_of_its_spin_eV": 0.0, "distance_to_the_valence_top_of_the_other_spin_eV": 2.09}, "structure": {"cell": {"a": 8.872, "c": 5.282}, "sites": [["K", "4c", 0.1691, 0.6691, 0], ["V", "2a", 0, 0, 0.461], ["V", "4c", 0.3659, 0.8659, 0.4685], ["O", "2a", 0, 0, 0.7639], ["O", "2b", 0.5, 0, 0.3465], ["O", "4c", 0.3693, 0.8693, 0.7777], ["O", "8d", 0.0866, 0.1921, 0.3533]], "relaxed_in": "r²SCAN+U (U = 1 eV on V)", "starting_structure": "a calculated one from the Materials Project"}, "ground_state": {"method": "r²SCAN+U", "program": "dft", "energy_above_hull_meV_per_atom": 0, "magnetic_order": "ferromagnetic", "kind_of_order_is_decided_in_this_method": false}, "notes_on_the_results": {"notes": ["Holes, whose edge lies at Γ: 4.79 mₑ in the ab plane and over 410 along c, with a harmonic mean of 7.14. Their density-of-states mass, that of one band with both spins which would hold as many carriers as all their valleys do, is 6.25 mₑ. At the edge's own wavevector, the next band of its spin lies 0.36 eV lower. Among the states within 0.1 eV of the edge, that vertical distance falls to zero. The other spin's edge lies about 2.09 eV lower.", "The gap of these bands, 1.68 eV, is well under HSE06's, 2.98, but HSE06 can overstate the gaps of such compounds, so either may be the nearer.", "The remaining notes are on the crystal's structure and ground state.", "The magnetic order is undecided, since the lowest states are too close to rank with confidence."], "on_the_method": {"known_error": "We have no test on magnets or on bands as narrow as its electrons' and holes', whose masses depend strongly on the functional and the U, and whose real carriers often hop as small polarons."}}, "run_times": {"this_property": ["r²SCAN+U single point with band energies, 7 runs (26 atoms, 128 k-points, spin-polarised): from 26 s (bands at 2 k-points) to 2.8 min (bands at 320 k-points) on 16 vCPUs, summing to 12 min.", "BoltzTraP2, band interpolation and Boltzmann transport (26 atoms, 13 bands, 383 irreducible k-points): 10 s on 4 vCPUs (AMD EPYC).", "Together these used 3.2 vCPU-hours."]}}